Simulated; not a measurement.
{"material": "Hg", "space_group": "Im-3m (229)", "method": "Plane-wave PAW DFT in our DFT code, on a perfect, fully ordered crystal, which may really be disordered, or stable only at another pressure or temperature. The main method, r²SCAN, relaxed it at 0 K within its space group, and searched its primitive cell for a lower electronic or magnetic state. Its Fermi surface is in r²SCAN, PBEsol, LAK (the meta-GGA of Lebeda, Aschebrock and Kümmel), HSE06 and r²SCAN with spin–orbit coupling, all from that structure and any moments, with no further search. Spin–orbit coupling is left out unless it's named. The interpolated bands were cut into sheets at a row of energies, for a thermal mean at 295 K, and Chambers's formula was summed over the electrons' semiclassical orbits on them, without magnetic breakdown. Except in any section on phonons, the scattering isn't calculated. Every state is assumed to have either the same mean free path λ or the same relaxation time, whose size then cancels from the weak-field Hall coefficient.", "definitions": "The Hall tensor R is that of E = (R B) × J, and is negative for electrons. Its mean is a third of its trace. The Hall density is 1/|eR|, from that mean, and counts the carriers only for a single round pocket. ρλ is the resistivity times an equal path, and its mean is that of the mean conductivity. The Hall mobility is the size of the mean R over the mean resistivity, so in an anisotropic metal it mixes directions. It's left out where the anisotropy is extreme, or puts it above the mobility for every choice of axes. The ballistic conductance is per area of the named plane. x lies along a, y in the plane of a and b, and z at right angles to both.", "tests": "Our tests, as shares of a Hall tensor's largest component (or of 0.5e-10 m³/C, if that is more), for assumed scattering: in the main method, finer meshes and sheets moved about 4,000 metals' tensors at 0 K by a median 0.3%, about one in 100 by over 10%, and the worst by 56%. Our own sum over the triangles stands in for the orbits where the usual sheets failed, where ρλ differs over tenfold between directions, or where the tensors at 0 and 295 K lie very far apart. In PBEsol, VASP with BoltzTraP2 repeated 131 cells of up to 8 atoms within a median 2.5% for equal paths and 5% for equal times, though a tenth were over about 20% off, and the worst 73%. The finer settings moved the mean transverse magnetoresistance at 100 T nm by a median 0.3% of itself and up to 20%, where it's over 0.001%. HSE06's k-mesh is twice as coarse as the others', and neither it nor the phonons' meshes were tested.", "lab_check": "Our Hall coefficients missed their lab check, which was fixed beforehand for equal paths. In 16 nonmagnetic elements at room temperature, the main method's differed from the measured ones by a median 59%, and had the wrong sign in 5 of the 14 that aren't near zero. For equal times they differed by 41%, with one of those signs wrong and another value near zero, and with the phonons' own scattering by 24% (in 15), with none wrong. Most of the measurements were taken at second hand, and one doubtful one was left out.", "series": ["Elemental metals: Hall coefficients"], "doubts": ["Some of these results are doubtful; see the notes after them."], "with_the_phonons'_scattering": {"method": "The linearised Boltzmann equation was solved at 295 K, at each functional's own 0 K lattice and without spin–orbit coupling, with harmonic phonons and their couplings from density-functional perturbation theory. It leaves out thermal expansion, anharmonicity, defects and all other scattering. The mean free path is ρλ over the resistivity, averaged over three axes.", "no_result": {"r²SCAN": "Its harmonic phonons have imaginary modes, of up to 1.6i meV, beside which the scattering has no converged value.", "PBEsol": "Its harmonic phonons have imaginary modes, of up to 1.1i meV, beside which the scattering has no converged value.", "RPBE": "It stopped with an error."}}, "Hall_coefficient_at_295_K_for_assumed_scattering_1e-10_m3_C": {"r²SCAN": {"equal_mean_free_paths": -7.88, "equal_relaxation_times": -6.08}, "PBEsol": {"equal_mean_free_paths": -6.54, "equal_relaxation_times": -5.5}, "LAK": {"equal_mean_free_paths": -10.2, "equal_relaxation_times": -7.08}, "HSE06": {"equal_mean_free_paths": -6.13, "equal_relaxation_times": -4.88}, "r²SCAN with spin–orbit coupling": {"equal_mean_free_paths": -7.31, "equal_relaxation_times": -5.94}}, "its_mean_for_equal_paths": {"sign": "All 5 methods with a value have it negative, though they share that assumption.", "range_across_methods_1e-10_m3_C": 4.07, "as_percent_of_their_mean_size": 53.0}, "from_that_mean": {"r²SCAN": {"sign": "as of electrons", "Hall_density_1e22_per_cm3": 0.793, "Hall_density_per_atom": 0.213, "Hall_mobility_for_each_nm_of_path_cm2_V_s": 3.33}, "PBEsol": {"sign": "as of electrons", "Hall_density_1e22_per_cm3": 0.954, "Hall_density_per_atom": 0.256, "Hall_mobility_for_each_nm_of_path_cm2_V_s": 3.13}, "LAK": {"sign": "as of electrons", "Hall_density_1e22_per_cm3": 0.613, "Hall_density_per_atom": 0.165, "Hall_mobility_for_each_nm_of_path_cm2_V_s": 3.64}, "HSE06": {"sign": "as of electrons", "Hall_density_1e22_per_cm3": 1.02, "Hall_density_per_atom": 0.274, "Hall_mobility_for_each_nm_of_path_cm2_V_s": 3.05}, "r²SCAN with spin–orbit coupling": {"sign": "as of electrons", "Hall_density_1e22_per_cm3": 0.853, "Hall_density_per_atom": 0.229, "Hall_mobility_for_each_nm_of_path_cm2_V_s": 3.25}}, "by_band_in_r²SCAN_for_equal_paths": {"about": "The bands near the Fermi level, upwards in energy, but for those with next to no part. Two that a screw axis sticks together on a face of the zone count as one.", "bands": [{"percent_of_the_conductivity": 31.5, "part_of_the_mean_Hall_coefficient_1e-10_m3_C": 2.92}, {"percent_of_the_conductivity": 68.5, "part_of_the_mean_Hall_coefficient_1e-10_m3_C": -10.8}]}, "magnetoresistance": {"about": "The rise of the resistivity in a field, in % and to no finer than 0.001, for equal paths. It depends only on the field times the path. A mean is over fields and currents along x, y and z. These values have no lab check.", "transverse_mean": {"r²SCAN": {"100 T nm": 0.89, "1000 T nm": 41.0}, "PBEsol": {"100 T nm": 0.88, "1000 T nm": 38.0}, "LAK": {"100 T nm": 0.92, "1000 T nm": 45.0}, "HSE06": {"100 T nm": 0.87, "1000 T nm": 37.0}, "r²SCAN with spin–orbit coupling": {"100 T nm": 0.89, "1000 T nm": 40.0}}, "longitudinal_mean": {"r²SCAN": {"100 T nm": 0.4, "1000 T nm": 15.0}, "PBEsol": {"100 T nm": 0.39, "1000 T nm": 15.0}, "LAK": {"100 T nm": 0.44, "1000 T nm": 16.0}, "HSE06": {"100 T nm": 0.38, "1000 T nm": 14.0}, "r²SCAN with spin–orbit coupling": {"100 T nm": 0.39, "1000 T nm": 15.0}}}, "Fermi_surface": {"r²SCAN": {"rho_lambda_1e-16_ohm_m2": 23.6, "mean_speed_1e5_m_s": 12.3, "ballistic_conductance_1e15_S_m2": {"(001)": 0.297, "(110)": 0.317, "(111)": 0.321}}, "PBEsol": {"rho_lambda_1e-16_ohm_m2": 20.9, "mean_speed_1e5_m_s": 12.6, "ballistic_conductance_1e15_S_m2": {"(001)": 0.334, "(110)": 0.358, "(111)": 0.362}}, "LAK": {"rho_lambda_1e-16_ohm_m2": 28.0, "mean_speed_1e5_m_s": 11.4, "ballistic_conductance_1e15_S_m2": {"(001)": 0.253, "(110)": 0.269, "(111)": 0.27}}, "HSE06": {"rho_lambda_1e-16_ohm_m2": 20.1, "mean_speed_1e5_m_s": 14.1, "ballistic_conductance_1e15_S_m2": {"(001)": 0.348, "(110)": 0.374, "(111)": 0.378}}, "r²SCAN with spin–orbit coupling": {"rho_lambda_1e-16_ohm_m2": 22.5, "mean_speed_1e5_m_s": 12.4, "ballistic_conductance_1e15_S_m2": {"(001)": 0.311, "(110)": 0.333, "(111)": 0.337}}}, "at_0_K": {"Hall_coefficient_1e-10_m3_C": {"r²SCAN": {"equal_mean_free_paths": -7.89, "equal_relaxation_times": -6.08}}, "largest_change_of_a_component_with_finer_meshes_and_sheets_in_r²SCAN": {"equal_mean_free_paths": {"1e-10_m3_C": 0.007, "percent_of_the_largest_component": 0.1}, "equal_relaxation_times": {"1e-10_m3_C": 0.004, "percent_of_the_largest_component": 0.1}}}, "copper_calculated_likewise": {"Hall_coefficient_at_295_K_1e-10_m3_C": {"with_the_phonons'_scattering": {"r²SCAN": -0.399, "PBEsol": -0.389, "RPBE": -0.477}, "equal_mean_free_paths": {"r²SCAN": -0.357, "PBEsol": -0.358, "LAK": -0.35, "HSE06": -0.375}, "equal_relaxation_times": {"r²SCAN": -0.452, "PBEsol": -0.453, "LAK": -0.444, "HSE06": -0.472}}, "transverse_magnetoresistance_at_100_T_nm_percent": {"r²SCAN": 0.027, "PBEsol": 0.027, "LAK": 0.027, "HSE06": 0.028}}, "structure_in_r²SCAN": {"conventional_cell": {"lengths_A": [3.773, 3.773, 3.773], "angles_deg": [90.0, 90.0, 90.0]}, "primitive_vectors_A": [[-1.8865, 1.8865, 1.8865], [1.8865, -1.8865, 1.8865], [1.8865, 1.8865, -1.8865]], "fractional_sites": [["Hg", 0.0, 0.0, 0.0]]}, "notes_on_the_results": {"doubts": ["Its lattice has imaginary harmonic phonons at 295 K in r²SCAN and PBEsol, of up to 1.6i meV. Whether the real crystal keeps this structure wasn't calculated. In r²SCAN and PBEsol the program warned that its phonons hadn't converged with their meshes."]}, "run_times": ["r²SCAN relaxation of the crystal, with a search for lower electronic states, in our DFT code (1 atoms): 12 s on 32 vCPUs (AMD EPYC 9755).", "r²SCAN Fermi sheets at 295 K, with their orbits in a magnetic field, in our DFT code (1 atoms): 38 s on 16 vCPUs (AMD EPYC).", "r²SCAN Fermi sheets at 0 K, with their orbits in a magnetic field, in our DFT code, 2 runs (1 atoms): 12 to 23 s each on 16 vCPUs (AMD EPYC, Intel Xeon).", "PBEsol Fermi sheets at 295 K, with their orbits in a magnetic field, in our DFT code (1 atoms): 22 s on 16 vCPUs (AMD EPYC).", "LAK Fermi sheets at 295 K, with their orbits in a magnetic field, in our DFT code (1 atoms): 63 s on 16 vCPUs (Intel Xeon).", "HSE06 Fermi sheets at 295 K, with their orbits in a magnetic field, in our DFT code (1 atoms): 86 s on 16 vCPUs (Intel Xeon).", "r²SCAN with spin–orbit coupling Fermi sheets at 295 K, with their orbits in a magnetic field, in our DFT code (1 atoms): 118 s on 16 vCPUs (Intel Xeon).", "r²SCAN phonons and their Hall coefficient, in our DFT code (1 atoms): 74 s on 32 vCPUs (Intel Xeon).", "PBEsol relaxation of the crystal, with a search for lower electronic states, in our DFT code (1 atoms): 12 s on 32 vCPUs (Intel Xeon).", "PBEsol phonons and their Hall coefficient, in our DFT code (1 atoms): 47 s on 32 vCPUs (AMD EPYC).", "RPBE relaxation of the crystal, with a search for lower electronic states, in our DFT code (1 atoms): 51 s on 32 vCPUs (Intel Xeon).", "phonons and their Hall coefficient in our DFT code, with no result as it stopped with an error, 2 runs: 119 to 168 s each on 32 vCPUs (AMD EPYC, Intel Xeon)."]}